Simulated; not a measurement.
{"step": "Al(C2H5)3* → Al(C2H5)2* + C2H5*", "covered_by": "CO*, 4 in the cell, or 4.4 a nm²", "face": "CoAl(110)", "about": "Part of a network of reactions for the thermal atomic layer deposition of CoAl on itself. The slab was cut from the crystal at rev-vdW-DF2's lattice (a = 2.839 Å), and is 6.2 Å thick, with its lowest 50% of atoms held and Al and Co outermost. It's the face that NiAl and RhAl have lowest in rev-vdW-DF2, and its surface energy is 5% above that of CoAl's own lowest, (210), at the middle of the film's range of chemical potentials. In rev-vdW-DF2's tests of this slab with Cl, CO and an adatom, a finer k-mesh than the energies' moved an energy of adsorption by up to 0.02 eV (0.8%), a wider cell (where the site was the same) by 0.006 eV (0.3%), and more held layers by 0.04 eV (1.9%), where the percentages are of those energies' mean size. The clean slab has no moment in rev-vdW-DF2, but r²SCAN+rVV10 has a magnetic state that is 41 meV an atom lower, which isn't used.", "method": "Plane-wave PAW DFT in our DFT code. rev-vdW-DF2 made the structures and vibrations, from starts that learned potentials proposed, and r²SCAN+rVV10, optB88-vdW and RPBE are single points on those structures. optB88-vdW is close kin to rev-vdW-DF2, so their agreement shows little. RPBE has no dispersion, so it binds large fragments too weakly, to the slab and to each other. A star marks what is adsorbed. Energies are electronic, with no zero-point energy unless they say so. PET-MAD ran with D3 dispersion. The slab is Al32Co32, with its lowest 32 atoms held, in a cell of 0.91 nm² by 25 Å, with a dipole correction. Its k-mesh is 2×2 shifted for structures and 3×3 shifted for energies, which are extrapolated from a Gaussian smearing of 0.2 eV. Each energy had a search for lower electronic states. rev-vdW-DF2's also tested for a magnet, and the other methods have spin only where it found one. In a bond or a structure the slab's atoms are marked (s) and the layer's (l), and z is from the slab's highest atom under the layer alone. Atoms count as bonded within 1.22 times the sum of their covalent radii plus 0.1 Å, and hollows of different stacking aren't told apart. Wavenumbers are with the slab held still, so by the reduced mass the stretch of a bond to one of its atoms is too low, by up to about half where that atom is much the lighter. The layer is held still too, so the stretch of a heavy atom's bond to one of its light atoms can be several times too low. The layer's copies are spectators, and whatever the equation names is added to them. Every structure has that same count, which stay whole on the slab but are arranged anew, and its energy is taken against the layer alone, as its own search arranged it, which needn't be the lowest way. What is added can squeeze the spectators into the rest of a small cell, which can cost more than on a wide face at this coverage. Only a metal atom that is added, bare or in a complex, may bond to spectators, and not if one of its ligands is their like. Any other bond to one counts as another species, and so as another step. Whether such a layer would form, or last at a process's temperature, isn't tested here. Each reactant and product is at its lowest found, in a cell of its own with the whole layer. But Al(C2H5)3* was sought by landing the free molecule, so a lower form may lie behind a barrier. A path may pass through such a form, and the values still count from the given one.", "the_layer_alone_in_rev-vdW-DF2": {"copies_by_their_bonds": {"C to 1 Co": 4}}, "search": "The learned potential PET-MAD began 18 scans and 40 guesses with the bonds half made, tried tops in 80 further arrangements of the spectators, and refined the lowest. DFT tried 4 of its lowest paths, and a lower one may exist. Moves between sites, of the spectators too, are taken to be faster than the step.", "known_errors": ["Against 15 barriers of small molecules on Ru, Rh, Ir and NiAl, derived from measurements (three are those of functionals that match molecular beams, one of them RPBE), the mean absolute error was 0.41 eV (46% of the mean size) in rev-vdW-DF2, 0.50 (55%) in r²SCAN+rVV10, 0.35 (39%) in optB88-vdW and 0.16 (18%) in RPBE. On average rev-vdW-DF2 put the 7 from the gas 0.56 eV (77%) too low, the 5 splittings on the surface 0.29 eV (31%) too low and the 3 recombinations 0.28 eV (22%) too high. In rev-vdW-DF2, 29 differences between them of over 0.2 eV (0.87 on average) were 58% off, and 86% had the right sign. So rev-vdW-DF2 missed our pass mark (0.2 eV and 25%, with differences under 50% off and 85% right in sign). RPBE met it. Trends between faces are barely tested. No measured case had a halogen, a precursor or a large ligand, or was on Mo or a silicide.", "In all 26 whole reactions that were checked against tabulated enthalpies (of metal halides, carbonyls and RuO₄), all four methods put the way from the gaseous precursor to the film too far uphill, by a mean 1.6 to 1.9 eV a molecule (47% to 57% of the mean size). Their spread doesn't show this error, and how it's shared among the steps is unknown.", "That check is of clean faces. Among spectators only two values were checked, water's binding among O on Ru and CO's barrier to burning among O on Rh (with 0.44 of a layer, against the measured 0.5), and the mean absolute error was 0.18 eV (20% of the mean size) in rev-vdW-DF2, 0.33 (37%) in r²SCAN+rVV10, 0.18 (21%) in optB88-vdW and 0.27 (30%) in RPBE. These are too few for a pass.", "A lower arrangement may exist. A fragment that is no step's reactant has seldom had such a start.", "Of 161 random states and tops on covered faces, a search twice as long from another seed found one lower by over 0.1 eV for 29 (18%), by 1.12 eV at most, and only a higher one for 25. It found one for 1 of the 2 that had none.", "In 14 random cases with no spin in the narrower cells, VASP's r²SCAN+rVV10 gave the saddles' heights over their two ends within 0.008 eV of this program's on average (1.0% of their mean size), and 0.04 eV at worst."], "outcome": "On the lowest proposed path DFT found no saddle, and its start relaxed straight to the products. The top is no stationary point: DFT relaxed it with its reacting coordinates held where PET-MAD's path was highest, and with springs on any other bond within the adsorbate that was about to part.", "entrance": "PET-MAD pressed the molecule through the layer onto the slab and lifted it off in several ways, and DFT relaxed only the highest point of the lowest one or two, with the height of its centre held and springs that keep its bonds from stretching far, which can raise it. A point whose layer then moved by over 0.8 Å is passed over, so the easiest way in may be lower. It lay 4.7 Å from the slab, and at -0.16 eV against the free molecule in rev-vdW-DF2. So no clear barrier over the gas was seen, but the potential may hide one further in.", "in_rev-vdW-DF2": {"apart": {"Al(C2H5)3*": "Al to 2 Al and 2 Co; C to 1 Co; H to 1 Co"}, "along_the_path": {"top": {"eV_against_the_top_on_the_structures_mesh": 0.0, "parting_Al1–C2_Å": 2.88, "bonded": "Al to 2 Al and 2 Co; C to 1 Al and 1 Co"}, "after": {"eV_against_the_top_on_the_structures_mesh": 0.0, "parting_Al1–C2_Å": 2.91, "bonded": "Al to 2 Al and 2 Co; C to 1 Al and 1 Co"}}, "at_the_top": {"bonds_to_the_slab_Å": {"Al1–Co(s)": [2.4, 2.86], "Al1–Al(s)": [2.93, 2.94], "C2–Co(s)": [2.12], "C2–Al(s)": [2.34]}, "own_bonds_Å": {"C2–C5": 1.53, "Al1–C9": 1.99, "C9–C12": 1.54, "Al1–C16": 2.02, "C16–C19": 1.53}, "bader_charge_e": 0.17, "bader_charges_e": {"Al1": 1.99, "C2": -0.37, "C5": 0.02, "C9": -0.65, "C12": 0.03, "C16": -0.64, "C19": 0.04}, "work_function_eV": {"the_layer_alone": 5.67, "with_it": 5.06}, "wavenumbers_cm-1": "61 69 74 84 99 113 130 135 159 170 183 197 206 226 232 258 306 312 376 507 545 576 595 610 883 890 900 923 930 957 959 979 993 1144 1153 1184 1203 1205 1207 1328 1358 1365 1377 1379 1396 1408 1436 1439 1442 1448 1452 2652 2737 2834 2876 2905 2907 2918 2923 2925 2979 2979 2986 2996 2997 3015", "to_the_nearest_spectators_Å": ["H10–O(l) 2.58", "H4–C(l) 2.62", "H18–C(l) 2.73"], "structure_Å": "Al1 0.00 0.00 2.09; C2 2.20 1.84 1.87; H3 1.72 1.15 2.60; H4 3.24 1.44 2.01; C5 2.22 3.23 2.51; H6 2.82 3.26 3.43; H7 2.69 4.01 1.85; H8 1.20 3.59 2.74; C9 -1.04 1.07 3.41; H10 -1.60 1.92 3.00; H11 -0.30 1.52 4.10; C12 -1.98 0.13 4.18; H13 -2.54 0.67 4.97; H14 -2.73 -0.33 3.53; H15 -1.43 -0.69 4.67; C16 1.12 -1.34 3.09; H17 0.39 -2.17 3.23; H18 1.92 -1.80 2.48; C19 1.67 -0.91 4.45; H20 2.45 -0.14 4.36; H21 2.12 -1.76 4.99; H22 0.88 -0.49 5.10; Al(s) -1.35 1.59 0.03; Al(s) 1.88 -0.75 -0.05; Co(s) 1.14 1.64 0.04; Co(s) -0.54 -0.69 -0.14; Al(s) 3.53 1.55 -0.03; O(l) -1.96 4.47 2.84; C(l) 5.81 1.79 1.72; C(l) 4.41 -1.02 1.68"}}, "notes": ["On the clean face's lowest proposed path DFT found no saddle, as it only falls towards the products, so there is no top to compare.", "Where a top lies below the reactants or the products, the barrier is only the rise to the higher of those.", "In RPBE the reactant lies above the free molecule at this structure, so barriers and rates from that state mean little there."], "doubts": ["Some of these results are doubtful; see the notes after them."], "notes_on_the_results": {"doubts": ["Al(C2H5)3* has a pose 0.16 eV lower in rev-vdW-DF2 that counts as broken, though its Al–C distance is only 2.83 Å, so its energy depends on where a bond is taken to end.", "Al(C2H5)3* is 0.30 eV higher in rev-vdW-DF2 in the lowest pose found with no bond past the usual limit.", "In rev-vdW-DF2 4 of 8 starts of Al(C2H5)3* didn't stay as they were. The lowest of those became Al(C2H5)2* + C2H5*, 0.24 eV below the given state, which may be short-lived.", "On PET-MAD 10 of 56 starts of Al(C2H5)3* broke up, so it may split where it reaches the slab, as most of those starts put it in a ready hole in the layer. Its state is only the lowest that stayed whole.", "In rev-vdW-DF2 4 of 5 starts of Al(C2H5)3* on the clean face didn't stay as they were. The lowest of those became Al(C2H5)2* + C2H5*, 0.38 eV below the given state, which may be short-lived.", "The layer alone had the program's warning on its electronic state: unconfirmed nonmagnetic state."]}, "run_times": ["a search for a fragment's layers with the learned potential PET-MAD (92 atoms): 2,304 s on 16 vCPUs (AMD EPYC).", "anneals by molecular dynamics, and relaxations with a learned potential, and not DFT (72 atoms): 112 s on one shared H100.", "relaxations with a learned potential, and not DFT (72 atoms): 2 s on one shared H100.", "rev-vdW-DF2 relaxation of a slab in our DFT code, 4 runs (72 atoms): 60 to 87 s each on 16 vCPUs (AMD EPYC).", "rev-vdW-DF2 single point on a slab in our DFT code, with a search for lower electronic states, 4 runs (72 to 94 atoms): 18 to 1,048 s each on 16 vCPUs (AMD EPYC, Intel Xeon).", "a search for a fragment's poses with the learned potential PET-MAD (86 atoms): 1,463 s on 16 vCPUs (AMD EPYC).", "a search for a step's saddles with the learned potential PET-MAD, 2 runs (86 to 94 atoms): 1,149 to 1,478 s each on 16 vCPUs (AMD EPYC).", "a search for a fragment's poses among spectators with the learned potential PET-MAD (94 atoms): 1,106 s on 16 vCPUs (AMD EPYC).", "rev-vdW-DF2 search for a saddle and its ends in our DFT code, with the learned potential PET-MAD choosing the steps (94 atoms): 1,409 s on 16 vCPUs (Intel Xeon).", "r²SCAN+rVV10 single point on a slab in our DFT code, with a search for lower electronic states, 2 runs (72 to 94 atoms): 107 s each on 16 vCPUs (AMD EPYC).", "optB88-vdW single point on a slab in our DFT code, with a search for lower electronic states, 2 runs (72 to 94 atoms): 57 to 121 s each on 16 vCPUs (Intel Xeon).", "RPBE single point on a slab in our DFT code, with a search for lower electronic states, 2 runs (72 to 94 atoms): 20 to 23 s each on 16 vCPUs (AMD EPYC).", "rev-vdW-DF2 force constants of an adsorbate by finite differences in our DFT code, 4 runs (94 atoms): 286 to 644 s each on 16 vCPUs (AMD EPYC, Intel Xeon)."]}